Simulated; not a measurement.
{"film": "amorphous In–Zn oxide (In:Zn = 1:2)", "defect": "an added water molecule", "series": "Water molecules in amorphous In–Zn oxide (In:Zn = 1:2), from site to site", "method": "Plane-wave PAW DFT in our DFT code, at the one k-point (¼, ¼, ¼) and at the film's own fixed lattice. r²SCAN found the structures, with the middle of a smooth cutoff at 330 eV in the searches and then at 540 eV. HSE06, DD-PBE0 and HISS are single points at those structures, at 510 eV. DD-PBE0 has 1/ε∞ = 0.249 of exact exchange, by the film's calculated ε∞, and HISS is a double range-separated hybrid. An even number of electrons was relaxed without spin, and then tested for a lower magnetic state in r²SCAN, but not in the hybrids. \"HSE06, relaxed\" is no single point, but has each structure converged again in HSE06. At each charge DFT relaxed starting structures about the site. Where a first round of those gave a form of the wanted sort, with an even number of electrons, a learned potential proposed more. The lowest form of that sort was taken, which needn't be the lowest in the cell. Where hops were searched, it then settled, step by step, into any lower minimum that it reaches with its charge kept, either over less than 0.2 eV or, if that minimum is no hop away, by a way no higher than its lowest hop. The film wasn't annealed about it. Only the neutral molecule was searched, whole or split into two hydroxyls. For those, each H in turn was also tried on every O within 6 Å of the chosen one, so they needn't be neighbours. The first starts lay within about 3.5 Å of the chosen O, and were followed wherever they relaxed to. No dispersion correction was added, which would lower a molecule's energy in the film. Its turning and rattling are treated as harmonic vibrations, which is crude in a wide void. A formation energy counts from the free molecule at rest. The edges are from a 2×2×2 mesh through Γ. Electrons that spread over more than a quarter of the atoms are the band's, and give no value. Atoms' charges and spins, lengths and harmonic wavenumbers are r²SCAN's, the last with all but the defect's own atoms held. A free energy adds the ideal gases, those atoms' modes and an O₂'s spin states, less the chosen O's three modes for each O of the film that those atoms include or replace, and no other change in the film's vibrations or edges. To see whether the glass itself had relaxed, each of r²SCAN's forms was undone and relaxed, which can miss a gain. A form one hop away wasn't, and may include one. It's the end of a hop that was recorded, and others may end lower. In, Ga and Zn count as bonded to O, F or N within 2.65, 2.35 and 2.5 Å, and to Cl within 0.35 more. Two anions are bonded within 2.1 Å, or 2.3 with Cl. A metal's count of O leaves out an added O₂. Its bond to O is broken or made if it passes that length by 0.15 Å on both sides. Coordinates are in Å from the middle of the defect's anions, or from the O that has most of a lone hole, as are a form's distances to the chosen site and to other forms. The film's change leaves out any atom that is added or taken out, with its bonds.", "film's_making": "The film is modelled by 7 cubic, periodic and stoichiometric cells of 156 atoms, with no surface and no hydrogen of their own. A learned potential cooled each from a melt, at 10 K/ps from 1,900 to 700 K, at no pressure. 1 more of this film's cells was dropped for beginning to crystallise. r²SCAN relaxed the cells to zero pressure, though a cube keeps a shear stress of about 1 GPa, and aged them: it put a vacancy (neutral, and +2) or a proton at each O, or a hydride beside each metal atom, relaxed, undid that and relaxed again, and kept any form that was over 0.04 eV lower with no O–O or metal–metal bond. A wider search can still find lower ones. A sputtered or ALD film isn't made so, and its structure may differ.", "known_errors": "At 30 sites of ten such defects in three compositions, r²SCAN's search was repeated with up to twice the starts and other random shakes. Of their 55 forms, 51 kept their energy within 0.05 eV. The other four differed by 0.3 to 0.5 eV (20 to 35% of r²SCAN's mean gap), two each way, so a search can miss a lower form. In cells four times as large, relaxed again in r²SCAN at the lower cutoff and with no new search, 55 formation energies moved by 0.13 eV, and 39 levels by 0.12 (root mean squares; both about 9% of that gap). Those of charged added O, of two holes and of two trapped electrons moved by up to 0.5. At the same structures, 16 r²SCAN levels differed in VASP by 0.04 eV, and 47 formation energies by 0.08 (root mean squares; 3 and 6% of that gap).", "lab_check": "No energy or level of this defect in an amorphous film was compared with a measurement, so those and their trends with composition are unchecked. In crystals, the enthalpies of making Zn(OH)₂, GaOOH and In(OH)₃ from their metals' oxides and water vapour were compared with measured ones, at 298 K and with r²SCAN's harmonic modes. HSE06's were 20% off (0.14 eV for each H₂O; a root mean square), within our bar of 0.2 eV, DD-PBE0's 19%, HISS's 18% and r²SCAN's 6%. HSE06's changes between metals were off by 97% of the measured changes (0.2 eV), which misses our bar of 50%, mostly as it binds GaOOH's water too weakly. The other hybrids' were about as far off, and r²SCAN's by 25%.", "cell": {"atoms": "In24 Zn48 O84", "side_Å": 12.46, "film's_density_g/cm³": 6.17}, "site": "cell 1, site 149, an O that was chosen beside its cell's widest void", "cell's_gap_eV": {"r²SCAN": 0.96, "HSE06": 2.05, "DD-PBE0": 2.73, "HISS": 2.94, "HSE06, relaxed": 2.13}, "charges": [{"charge": "0", "starting_structures": "175", "it_is": "two hydroxyls", "its_anions": [{"atom": "O", "its_metals_(and_how_many_O_each_has)": "In at 2.12 Å (5 O), In at 2.20 Å (6 O)", "Bader_charge_e": -1.29}, {"atom": "O", "its_metals_(and_how_many_O_each_has)": "Zn at 1.99 Å (5 O), In at 2.25 Å (6 O), In at 2.33 Å (6 O)", "Bader_charge_e": -1.26}], "hydrogen": [{"nearest_O_Å": 0.997, "next_O_Å": 1.66, "between_those_O_Å": 2.65, "nearest_O's_metals": "In at 2.12 Å (5 O), In at 2.20 Å (6 O)", "other_H_Å": 4.884, "Bader_charge_e": 0.61}, {"nearest_O_Å": 0.982, "next_O_Å": 1.9, "between_those_O_Å": 2.88, "nearest_O's_metals": "Zn at 1.99 Å (5 O), In at 2.25 Å (6 O), In at 2.33 Å (6 O)", "other_H_Å": 4.884, "Bader_charge_e": 0.58}], "from_the_chosen_site_Å": 2.65, "film's_change": {"furthest_move": "Zn by 1.36 Å", "move_over_0.5_Å": "1 Zn", "bonds_broken": "3 Zn–O", "bonds_made": "1 Zn–O"}, "atoms_within_3.5_Å_xyz": "Zn 0.12 0.47 0.40; O 0.14 0.67 -1.60; O 0.67 -1.31 1.15; H -0.38 -0.91 -1.60; O -1.92 0.95 0.17; O 2.43 0.77 0.18; O -0.62 -1.87 -1.73; O 0.62 1.87 1.73; Zn 2.43 -1.15 0.24; Zn 1.96 1.34 -1.60; Zn -2.73 -0.68 0.84; Zn -1.91 1.35 -1.78; H -0.20 2.21 2.15; O -2.04 -0.59 2.71", "its_own_atoms'_wavenumbers_cm⁻¹": [3384, 3053, 1166, 1101, 990, 886, 440, 426, 373, 364, 316, 257], "formation_energy_eV": {"r²SCAN": -0.63, "HSE06": -0.3, "DD-PBE0": -0.33, "HISS": -0.48, "HSE06, relaxed": -0.3}, "to_add_for_a_free_energy_eV": {"against": "0.01 bar of H₂O", "100 °C": 0.87}, "lowest_form_of_the_other_sort": {"it_is": "a whole molecule", "its_anions": [{"atom": "O", "its_metals_(and_how_many_O_each_has)": "In at 2.30 Å (6 O)", "Bader_charge_e": -1.32}], "hydrogen": [{"nearest_O_Å": 1.028, "next_O_Å": 1.49, "between_those_O_Å": 2.51, "nearest_O's_metals": "In at 2.30 Å (6 O)", "other_H_Å": 1.664, "Bader_charge_e": 0.63}, {"nearest_O_Å": 1.019, "next_O_Å": 1.49, "between_those_O_Å": 2.46, "nearest_O's_metals": "In at 2.30 Å (6 O)", "other_H_Å": 1.664, "Bader_charge_e": 0.63}], "from_the_chosen_site_Å": 2.04, "film's_change": {"furthest_move": "O by 0.50 Å"}, "its_own_atoms'_wavenumbers_cm⁻¹": [2676, 2453, 1574, 1175, 1057, 902, 369, 286, 215], "formation_energy_eV": {"r²SCAN": -0.43, "HSE06": -0.13, "DD-PBE0": -0.15, "HISS": -0.33, "HSE06, relaxed": -0.13}, "to_add_for_a_free_energy_eV": {"against": "0.01 bar of H₂O", "100 °C": 0.82}}}], "two_hydroxyls_over_the_whole_molecule_eV": {"r²SCAN": -0.21, "HSE06": -0.18, "DD-PBE0": -0.18, "HISS": -0.16, "HSE06, relaxed": -0.17}, "note_on_the_runs": "A run of rough relaxations has up to four, with the time of all and the steps of the longest.", "run_times": ["rough r²SCAN relaxations of a search, in our DFT code, 46 runs (156 to 159 atoms): 77 to 1,888 s each on 4 vCPUs (AMD EPYC, Intel Xeon).", "relaxations with a learned potential, and not DFT (159 atoms): 9 s on one shared H100.", "r²SCAN relaxation and single point, in our DFT code, 2 runs (159 atoms): 166 to 182 s each on 8 vCPUs (AMD EPYC).", "single points in HSE06, DD-PBE0, HISS, with the search for lower states, in our DFT code, 2 runs (159 atoms): 42 to 67 s each on one H100.", "HSE06 relaxation and single point, in our DFT code, 2 runs (159 atoms): 22 s each on one H100.", "r²SCAN force constants by finite differences, in our DFT code, 3 runs (156 to 159 atoms): 195 to 1,771 s each on 8 vCPUs (AMD EPYC, Intel Xeon).", "the molecule H₂O in each method, with its modes, in our DFT code (3 atoms): 346 s on 8 vCPUs (Intel Xeon).", "rough r²SCAN relaxations of a search, in our DFT code (156 atoms): 11 s on one H200.", "r²SCAN relaxation and single point, in our DFT code (156 atoms): 20 s on one H200.", "single points in HSE06, DD-PBE0, HISS, with the search for lower states, in our DFT code (156 atoms): 81 s on one H200.", "HSE06 relaxation and single point, in our DFT code (156 atoms): 23 s on one H200.", "single points in r²SCAN, HSE06, DD-PBE0, HISS, with the search for lower states, in our DFT code (156 atoms): 101 s on one H200.", "single points in HSE06, with the search for lower states, in our DFT code (156 atoms): 31 s on one H200."]}